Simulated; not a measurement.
{"formula": "LiSr2ScB4O10", "space_group": "P2_1/c", "property": "relaxed structure and formation energy", "method": {"name": "r²SCAN", "program": "dft", "known_error": "On oxides and halides in our tests, it missed measured formation enthalpies by 0.07 eV per atom and volumes by 1% on average. Its competing phases and elements may have used any of our builds. Put on one zero, their energies agreed within 0.13 meV per atom in nine of ten, but about one magnetic run in fifty ended in another state."}, "notes": ["A learned potential took the relaxation's first steps, and DFT finished it. No distortion of lower symmetry was looked for, except any that an order of spins or orbitals brings, so the crystal may be unstable against one.", "The hull is built from a list of measured and predicted phases of these elements, in the same method. Most of those were relaxed by a learned potential and then loosely by DFT, which in a few left the potential's cell as it was.", "In our tests the cohesive energies of 22 transition metals missed by 0.4 eV per atom on average, and a compound carries its elements' errors in proportion.", "A label such as Sr1 counts that element's sites, in the structure's order.", "Our list of phases has no other structure of this formula, so none was compared.", "The gap in r²SCAN is typically 20 to 30% too narrow, by our tests."], "structure": {"cell": {"a": 12.531, "b": 5.229, "c": 13.812, "beta": 117.76}, "sites": [["Li", "4e", 0.0219, 0.1014, 0.401], ["Sr", "4e", 0.1679, 0.6176, 0.3502], ["Sr", "4e", 0.4702, 0.5619, 0.6229], ["Sc", "4e", 0.2526, 0.0692, 0.618], ["B", "4e", 0.1048, 0.1396, 0.2069], ["B", "4e", 0.128, 0.5812, 0.5515], ["B", "4e", 0.3572, 0.5589, 0.7731], ["B", "4e", 0.3579, 0.1107, 0.45], ["O", "4e", 0.0747, 0.0936, 0.2867], ["O", "4e", 0.1023, 0.5743, 0.6409], ["O", "4e", 0.1219, 0.6842, 0.0059], ["O", "4e", 0.1354, 0.1259, 0.6846], ["O", "4e", 0.1597, 0.1295, 0.0132], ["O", "4e", 0.3444, 0.5725, 0.8684], ["O", "4e", 0.3608, 0.0037, 0.5413], ["O", "4e", 0.3595, 0.7135, 0.2264], ["O", "4e", 0.3699, 0.1381, 0.9369], ["O", "4e", 0.3736, 0.1634, 0.2309]], "relaxed_in": "r²SCAN", "before_relaxation": {"source": "a measured one from the Crystallography Open Database", "space_group": "P2_1/c", "cell": {"a": 12.543, "b": 5.22, "c": 13.77, "beta": 117.78}, "sites": [["Li", "4e", 0.0202, 0.106, 0.3998], ["Sr", "4e", 0.1687, 0.6192, 0.3513], ["Sr", "4e", 0.4706, 0.5645, 0.6225], ["Sc", "4e", 0.2526, 0.0707, 0.6182], ["B", "4e", 0.1058, 0.141, 0.2078], ["B", "4e", 0.1282, 0.581, 0.5519], ["B", "4e", 0.3574, 0.56, 0.7721], ["B", "4e", 0.3576, 0.108, 0.4498], ["O", "4e", 0.0746, 0.0937, 0.287], ["O", "4e", 0.1023, 0.5727, 0.6411], ["O", "4e", 0.1214, 0.6829, 0.0064], ["O", "4e", 0.1373, 0.1264, 0.686], ["O", "4e", 0.161, 0.1285, 0.0135], ["O", "4e", 0.346, 0.5741, 0.8687], ["O", "4e", 0.3582, 0.0004, 0.5397], ["O", "4e", 0.3594, 0.712, 0.2261], ["O", "4e", 0.3704, 0.141, 0.9381], ["O", "4e", 0.3743, 0.1618, 0.2303]]}}, "values": {"formation_energy_eV_per_atom": -3.009, "energy_above_hull_meV_per_atom": 0, "cohesive_energy_eV_per_atom": 6.47, "band_gap_eV": 5.4, "gap_is_direct": true, "least_direct_gap_eV": 5.4, "density_g_per_cm3": 3.57, "volume_Å3_per_atom": 11.12, "magnetic_order": "none", "dimensions_of_bonding": 3, "is_polar": false, "nearest_neighbours_Å": {"B–O": 1.34, "Li–O": 1.98, "Sc–O": 2.09, "Sr–O": 2.48}, "neighbours": {"Li": "6 O (5 at 1.98 to 2.21 and 1 at 2.69 Å) [LiO₆ octahedron, uneven bonds, angles 57 to 105°]", "Sr1": "9 O at 2.48 to 3.07 Å [1 more O at 3.31 Å]", "Sr2": "7 O at 2.50 to 2.68 Å [1 more O at 3.20 Å]", "Sc": "6 O (3 at 2.09, 1 at 2.10 and 2 at 2.12 Å) [ScO₆ octahedron, angles 84 to 98°]", "B1, B2, B3 and B4": "3 O at 1.34 to 1.43 Å", "O1": "1 B at 1.34 Å, 1 Li at 1.98 Å and 3 Sr (1 at 2.72, 1 at 2.73 and 1 at 2.95 Å)", "O2": "2 B at 1.41 and 1.43 Å (129° apart), 1 Li at 2.19 Å and 1 Sr at 3.07 Å", "O3": "1 B at 1.37 Å, 2 Li at 2.05 and 2.69 Å, 1 Sc at 2.12 Å and 1 Sr at 2.68 Å", "O4 and O5": "1 B at 1.36 Å, 1 Sc at 2.09 Å, 1 Li at 2.13 to 2.21 Å and 1 Sr at 2.48 to 2.64 Å", "O6": "2 B at 1.40 and 1.43 Å (133° apart) and 1 Sr at 2.66 Å", "O7": "1 B at 1.37 Å, 1 Sc at 2.10 Å (B–O–Sc 131°) and 1 Sr at 2.65 Å", "O8 and O10": "1 B at 1.36 Å, 1 Sc at 2.09 to 2.12 Å (B–O–Sc 133 to 144°) and 2 Sr at 2.51 to 2.68 Å", "O9": "1 B at 1.34 Å and 3 Sr (1 at 2.50, 1 at 2.53 and 1 at 2.61 Å)"}, "shortest_distances_of_other_pairs_Å": {"Li–B": 2.8, "Sr–B": 3.01, "Li–Sc": 3.05, "Li–Sr": 3.16, "Li–Li": 3.21, "Sr–Sc": 3.65, "Sr–Sr": 3.86}, "lowest_mixture_of_other_formulas": [{"formula": "Sr3Sc(BO3)3", "space_group": "R-3", "share_of_atoms": 0.395, "formation_energy_eV_per_atom": -3.181, "structure_is_from": "the Materials Project"}, {"formula": "Li2Sr4B12O23", "space_group": "P2_1/c", "share_of_atoms": 0.38, "formation_energy_eV_per_atom": -2.825, "structure_is_from": "the Materials Project"}, {"formula": "LiBO2", "space_group": "I-42d", "share_of_atoms": 0.148, "formation_energy_eV_per_atom": -2.562, "structure_is_from": "the Materials Project"}, {"formula": "Sc2O3", "space_group": "Ia-3", "share_of_atoms": 0.077, "formation_energy_eV_per_atom": -3.857, "structure_is_from": "the Materials Project"}], "energy_above_that_mixture_meV_per_atom": -3}, "measured": ["Measured at an unlisted temperature: a = 12.543 Å, b = 5.220 Å, c = 13.770 Å and β = 117.78° (Solid State Ionics 32, 521, 1989; COD 1511472). The relaxed volume is 0.4% larger. In the measured cell, the relaxed fractional coordinates put every atom within 0.04 Å of its measured place.", "Measured: volume 11.08 Å³/atom (diffraction)."], "notes_on_the_results": {"notes": ["Through its 6 O, Li shares a face with 1 Sr, edges with 1 Li, 2 Sr, 2 Sc and 1 B, and corners with 1 Sr and 5 B. Through its 9 O, Sr1 shares a face with 1 Li, edges with 2 Li, 2 Sr and 3 B, and corners with 1 Li, 4 Sr, 3 Sc and 5 B. Through its 7 O, Sr2 shares edges with 3 Sr, 2 Sc and 1 B, and corners with 2 Sr, 1 Sc and 5 B. Through its 6 O, Sc shares edges with 2 Li and 2 Sr, and corners with 4 Sr and 6 B. Through its 3 O, each B shares edges with 0 to 1 Li and 0 to 2 Sr, and corners with 0 to 3 Li, 1 to 5 Sr, 1 to 2 Sc and 1 B (B–O–B 129 to 133°).", "The formation energy is relative to bcc Li, fcc Sr (ferromagnetic in r²SCAN, unlike the real metal; the moments lower that metal by about 8 meV per Sr atom), hcp Sc (ferromagnetic in r²SCAN, unlike the real metal; the moments lower that metal by about 40 meV per Sc atom), α-rhombohedral B and O₂ molecules.", "The relaxed crystal is itself among the listed phases, one from the Materials Project, and the Materials Project or the COD lists a sample in its space group.", "No moments survive from a start with parallel spins.", "The band gap is direct, at Γ."]}, "run_times": {"relaxation_and_ground_state": ["The learned potential PET-MAD, first guess at the structure, which DFT may not use (72 atoms): 19 s on 4 vCPUs (AMD EPYC).", "r²SCAN single point, 2 runs (72 atoms): 22 s (15 k-points, spin-polarised) and 26 s (63 k-points) on 16 vCPUs (AMD EPYC).", "r²SCAN relaxation (72 atoms, 15 k-points, 7 steps): 29 s on 16 vCPUs (AMD EPYC).", "r²SCAN single point with band energies, 3 runs (72 atoms, 15 k-points): from 14 s (bands at 6 k-points) to 31 s (bands at 43 k-points) on 16 vCPUs (AMD EPYC), summing to 59 s.", "Together these used 38 vCPU-minutes."]}}